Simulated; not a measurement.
{"formula": "Zn2Si2As3P", "space_group": "C2", "property": "point defect", "of": {"defect": "Co on Zn's site"}, "method": {"name": "HSE06 supercell at one k-point, with the atoms held where r²SCAN left them after a search in PBEsol, and corrected for its size", "program": "VASP 6.6.1, with our DFT code for the band gap and the permittivities, and pydefect 0.10.1 for the correction", "known_error": "Twelve levels of V to Ni in five semiconductors, none an oxide or halide, lay 0.2 eV too near the valence band on average and up to 0.75."}, "notes": ["Charges from +3 to −3 were calculated, in a supercell of 48 atoms whose images lie 10.3 Å apart. There, at one mean-value k-point, away from Γ, VASP relaxed 33 defect structures with PBEsol, and then, with r²SCAN, the best at each charge that the defect held. A relaxation stops, often at its first step in the second functional, once it is predicted to gain under 4 meV more in the first or 8 meV in the second, and that gain is counted. One that runs out of steps may have up to 50 meV left. The size correction (after Kumagai and Oba) uses a static permittivity of 12.2 to 12.3 by axis.", "Where Co has a partly filled d or f shell, its levels are less sure, since its structures and spins are r²SCAN's, and a hybrid too can misplace such a shell.", "Only the nearest neighbours are listed, so longer bonds may be left out.", "The remaining notes are on the crystal's structure and ground state.", "The gap in r²SCAN is typically 20 to 30% too narrow, by our tests."], "values": {"host_band_gap_eV": 1.79, "stable_charges": [0, -1], "transition_levels": [{"charges": "0/-1", "above_valence_band_eV": 1.31, "below_conduction_band_eV": 0.48}]}, "structure": {"cell": {"a": 12.112, "b": 5.557, "c": 5.537, "beta": 116.85}, "sites": [["Zn", "4c", 0.1212, 0, 0.8621], ["Si", "4c", 0.1232, 0.514, 0.3786], ["As", "2a", 0, 0.2726, 0], ["As", "4c", 0.2499, 0.7599, 0.2611], ["P", "2b", 0, 0.74, 0.5]], "relaxed_in": "r²SCAN", "starting_structure": "a calculated one from the Materials Project"}, "ground_state": {"method": "r²SCAN", "program": "our DFT code", "energy_above_hull_meV_per_atom": 4, "magnetic_order": "none"}, "notes_on_the_results": {"notes": ["VASP then ran HSE06 on four of the defect's structures and on the perfect cell, with the atoms held. Those are the states that were stable in r²SCAN or might become so, and the hybrid hasn't tested any other charge. The valence-band top is the perfect cell's highest level, moved by r²SCAN's step from its k-point to the true top, and the gap of 1.8 eV is HSE06's by our DFT code.", "As the Fermi level rises through the gap, the defect's charge goes from 0 to −1. (0/−1) lies 1.31 eV above the valence-band top and 0.48 eV below the conduction-band bottom. No positive state was found to be stable in the gap (though the crossing (+1/0) lies only 0.11 eV inside the valence band).", "Counting from the valence-band top, the study from r²SCAN's energies, in the same gap, has (0/−1) at 1.17 eV.", "At a charge of 0, with three unpaired electrons and 92% of the atoms' spin on one Co, it has 1 P at 2.28 Å and 3 As at 2.38 Å, where Zn had 1 P at 2.37 Å and 3 As at 2.45 Å. At a charge of −1, with two unpaired electrons and 96% of the atoms' spin on one Co, it has 1 P at 2.22 Å and 3 As at 2.35 to 2.38 Å, where Zn had 1 P at 2.37 Å and 3 As at 2.45 Å."]}, "run_times": {"this_property": ["Our DFT code, r²SCAN single point (8 atoms, 60 k-points): 9 s on 4 vCPUs (AMD EPYC).", "Our DFT code, HSE06 single point with band energies (8 atoms, 5×5×5 k-mesh, bands at 3 k-points): 1.8 min on 16 vCPUs (AMD EPYC).", "Our DFT code, r²SCAN single point with band energies (8 atoms, 135 k-points, bands at 4 k-points): 13 s on 4 vCPUs (AMD EPYC).", "Our DFT code, r²SCAN DFPT Γ-point phonons, permittivity and Born charges with their ground state (8 atoms, 128 k-points, 9×9×9 k-mesh for the density and further k-points of its own for the field's response): 88 s on 16 vCPUs (AMD EPYC).", "pydefect, finite-size charge corrections, 39 runs: 1 to 3 s each on 4 vCPUs, summing to 78 s.", "Its runs, timed or not, include those on the perfect crystal, and the semilocal search for the defect's structures."]}}